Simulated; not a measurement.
{"formula": "Li2Ba2CeO5", "space_group": "C2/m", "property": "band gap under pressure", "method": {"name": "r²SCAN, from cells of slightly less and more volume with the shape and atoms relaxed, at 0 K", "program": "dft", "known_error": "In our tests of r²SCAN on nine mostly stiff crystals without moments, the gap's dE/d ln V was on average 1.0 eV from the measured one and its dE/dP 7 meV per GPa, though a soft crystal's error per GPa can be many times that."}, "notes": ["The remaining notes are on the crystal's structure and ground state.", "The gap in r²SCAN is typically 20 to 30% too narrow, by our tests."], "caution": "Some of these results are doubtful; see the notes after them.", "values": {"gap_slope_with_pressure_meV_per_GPa": -13.6, "gap_slope_with_log_volume_eV": 1.08, "least_direct_gap_slope_with_log_volume_eV": -0.62, "hydrostatic_bulk_modulus_GPa": 79.6}, "structure": {"cell": {"a": 11.68, "b": 3.605, "c": 8.012, "beta": 116.83}, "sites": [["Li", "4i", 0.4412, 0, 0.6779], ["Ba", "4i", 0.1744, 0, 0.7003], ["Ce", "2a", 0, 0, 0], ["O", "2d", 0, 0.5, 0.5], ["O", "4i", 0.1368, 0, 0.2962], ["O", "4i", 0.403, 0, 0.0675]], "relaxed_in": "r²SCAN", "starting_structure": "a calculated one, made by putting other elements into a structure from the Materials Project or the Crystallography Open Database and relaxing it with the learned potential PET-OMat"}, "ground_state": {"method": "r²SCAN", "program": "dft", "energy_above_hull_meV_per_atom": 1, "band_gap_eV": 2.4, "magnetic_order": "none"}, "notes_on_the_results": {"notes": ["With 2% less and more volume (steps of 0.02 in ln V), and the shape and atoms relaxed, the pressure changes by +1.67 and −1.51 GPa, which is a bulk modulus of 79.6 GPa. Each 1% of volume changes a by 0.38%, b by 0.22% and c by 0.41%, and the angles too.", "The r²SCAN gap changes by −22 meV when squeezed and by +21 meV when stretched, so dE/d ln V is 1.08 eV and dE/dP is −13.6 meV per GPa.", "The least direct gap changes by +13 meV when squeezed and by −12 meV when stretched, so its dE/d ln V is −0.62 eV and its dE/dP is 7.7 meV per GPa.", "A slope of under 1 eV in the volume is within the method's error, so even its sign is unsure."]}, "run_times": {"this_property": ["r²SCAN relaxation in a fixed cell, 9 runs (10 atoms, 240 k-points): from 8 s (1 step) to 24 s (5 steps) on 16 vCPUs, summing to 2.2 min.", "r²SCAN single point with band energies, 3 runs (10 atoms, 81 k-points): from 17 s (bands at 64 k-points) to 17 s (bands at 65 k-points) on 4 vCPUs (Intel Xeon), summing to 51 s.", "Together these used 39 vCPU-minutes."]}}